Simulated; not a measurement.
{"formula": "Y3GaC", "space_group": "Pm-3m", "property": "Seebeck coefficient against doping and temperature", "of": {"carriers": "electrons"}, "method": {"name": "Boltzmann equation at a constant relaxation time, on r²SCAN's bands with spin–orbit coupling", "program": "The DFT code and BoltzTraP2 26.3.1", "known_error": "In our tests on six undoped semimetals at 300 K, it had the wrong sign in four, and missed the measured coefficients by 9 to 177 μV/K. In later tests with the DFT code on ScAs and WSi₂, whose bands overlap by over 1 eV, it had the right signs, and missed their small coefficients by up to 7 μV/K. Our only test on a doped crystal whose bands overlap by over 0.1 eV in r²SCAN was Cu₃SbSe₄, which is really a semiconductor, and there it missed measured coefficients by up to 340 μV/K."}, "notes": ["BoltzTraP2 interpolated the bands from 111 k-points that symmetry leaves distinct, and misses further points near the edges by about 2 meV.", "Each mass is that of one parabolic band with as many electrons and the same conductivity or Seebeck coefficient. Those are of the electrons alone, and count the undoped crystal's own among them.", "While one sign of carrier conducts, the coefficient depends on how the relaxation time changes with energy, and not on its length. The second set of values has scattering in proportion to the density of states, which in doped crystals missed measurements by more, nearly always falling short, and sometimes had the wrong sign. Among undoped semimetals it had the measured sign in CoSi, NbP, NbAs, TaAs and ScAs, but on r²SCAN's bands not in Fe₂VAl.", "Doping only moves the Fermi level in the static crystal's bands, which is crude at 10²¹ per cm³. Phonon drag and polarons are left out, and whether the crystal can be so doped or so heated isn't calculated.", "The remaining notes are on the crystal's structure and ground state.", "A real form can lie above another if it is made at high pressure or temperature. DFT can also misrank two forms, as r²SCAN puts rutile above anatase, and hcp Co above bcc."], "caution": "Some of these results are doubtful; see the notes after them.", "values": {"net_doping_per_cm3": [1e+18, 1e+19, 1e+20, 1e+21], "seebeck_coefficient_microvolt_per_K": {"300 K": [-35, -38, -58, -37], "600 K": [-21, -24, -51, -71], "900 K": [-17, -19, -38, -93]}, "seebeck_coefficient_with_scattering_by_density_of_states_microvolt_per_K": {"300 K": [11, 9, -7, -18], "600 K": [-4, -5, -13, -34], "900 K": [-23, -24, -27, -43]}, "conductivity_over_relaxation_time_1e18_per_ohm_m_s": {"300 K": [8.3, 8.5, 10, 35], "600 K": [12, 12, 13, 35], "900 K": [18, 18, 18, 35]}, "undoped_seebeck_coefficient_microvolt_per_K": {"300 K": -35, "600 K": -21, "900 K": -17}, "undoped_seebeck_coefficient_with_scattering_by_density_of_states_microvolt_per_K": {"300 K": 11, "600 K": -4, "900 K": -23}, "undoped_conductivity_over_relaxation_time_1e18_per_ohm_m_s": {"300 K": 8.3, "600 K": 12, "900 K": 18}, "undoped_carriers_of_each_sign_per_cm3": {"300 K": 6.4e+19, "600 K": 1.3e+20, "900 K": 2.5e+20}, "fermi_level_above_the_conduction_band_bottom_eV": {"300 K": [0.07, 0.07, 0.1, 0.28], "600 K": [0.06, 0.07, 0.09, 0.27], "900 K": [0.07, 0.07, 0.09, 0.25]}, "conductivity_mass_in_electron_masses": {"300 K": [0.36, 0.36, 0.43, 0.8], "600 K": [0.54, 0.54, 0.57, 0.82], "900 K": [0.67, 0.68, 0.69, 0.85]}, "seebeck_mass_in_electron_masses": {"300 K": [0.9, 0.91, 0.97, 1.2], "600 K": [1.0, 1.0, 1.1, 1.3], "900 K": [1.2, 1.2, 1.2, 1.3]}, "highest_power_factor_over_relaxation_time_1e10_W_per_m_K2_s": {"300 K": 5.2, "600 K": 17, "900 K": 30}, "doping_at_that_power_factor_per_cm3": {"300 K": 6e+20, "600 K": 1e+21, "900 K": 1e+21}, "seebeck_coefficient_at_that_power_factor_microvolt_per_K": {"300 K": -46, "600 K": -71, "900 K": -93}, "overlap_of_these_bands_eV": 0.14}, "structure": {"cell": {"a": 4.855}, "sites": [["Y", "3c", 0, 0.5, 0.5], ["Ga", "1a", 0, 0, 0], ["C", "1b", 0.5, 0.5, 0.5]], "relaxed_in": "r²SCAN", "starting_structure": "a calculated one from the Materials Project"}, "ground_state": {"method": "r²SCAN", "program": "dft", "energy_above_hull_meV_per_atom": 8, "magnetic_order": "none"}, "notes_on_the_results": {"notes": ["The undoped crystal's own electrons and holes change the coefficient by 10 μV/K or more up to 10²⁰ per cm³ at 300 K, up to 10²⁰ at 600 K and up to 10²¹ at 900 K, and the second set's often at heavier doping and lower temperature too. Those values hang on the overlap, and on giving electrons and holes the same relaxation time. r²SCAN can close a real gap. HSE06 gives these bands no gap.", "The bands have an overlap of 0.14 eV, against an overlap of 0.14 eV without spin–orbit coupling. A narrow gap or an overlap can change much with the method, and these results with it.", "Within 0.3 eV of their bottom, the conduction bands have minima at a point near k = (0.18, 0, 0) (6 valleys). Here k is in the reciprocal axes of the conventional cell. Valleys with a barrier of under 15 meV between them count as one.", "If the real crystal has a gap, even HSE06 may leave it too narrow or closed, since the structure was relaxed without one, which can move the bonds that set it.", "The undoped values hang on the overlap, and the coefficient above all on the assumption that electrons and holes have the same relaxation time. At 300 K the two sets disagree even in its sign, so the bands alone don't settle it.", "The highest power factor is sought among the dopings of 10¹⁷ to 10²¹ per cm³ that give the coefficient the carriers' own sign, and leave the Fermi level within 0.5 eV of the overlap. At 600 and 900 K it is still rising at one of those limits. At 300, 600 and 900 K its coefficient is under 100 μV/K in size, so the carriers' own conduction of heat would leave a poor thermoelectric.", "The remaining notes are on the crystal's structure and ground state.", "The crystal lies 8 meV per atom above another structure of this formula, one built by analogy with a form of Y₃CdC, in space group Imma.", "The ground state's bands, in r²SCAN, touch or overlap only slightly, and that functional can close a real gap."]}, "run_times": {"this_property": ["r²SCAN+SOC single point with band energies, 3 runs (5 atoms, 500 k-points): from 17 s (bands at 28 k-points) to 19 s (bands at 31 k-points) on 4 vCPUs (AMD EPYC), summing to 53 s.", "r²SCAN+SOC single point with band energies (5 atoms, 500 k-points, bands at 46 k-points): 13 s on 16 vCPUs (AMD EPYC).", "BoltzTraP2, band interpolation and Boltzmann transport (5 atoms, 8 bands, 111 irreducible k-points): 9 s on 4 vCPUs (Intel Xeon).", "BoltzTraP2, band interpolation and search for valleys (5 atoms, 8 bands, 111 irreducible k-points): 8 s on 4 vCPUs (Intel Xeon).", "Together these used 8.1 vCPU-minutes."]}}